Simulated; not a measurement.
{"formula": "Sr2PtAl", "space_group": "Amm2", "property": "optical response and colour of a metal", "method": {"name": "r²SCAN", "program": "dft", "known_error": "In our tests on 21 metals, its reflectance near 633 nm missed the measured one by 4 percentage points in the median, but by 19 to 28 in copper, TiN and AuAl₂, and in an earlier test by 38 in VN."}, "notes": ["The spectrum is that of independent particles, without local fields or spin–orbit coupling. The free electrons' damping isn't calculated, but taken as 0.1 eV. The transitions between bands are smeared by 0.1 eV, and their lifetimes, which would smooth peaks and dips, are left out.", "A reflectance is a flat surface's at normal incidence, and the colour is that of its mirror reflection in daylight. They and ε are means over polarisations. The film is free-standing and has that mean ε, and the sunlight is AM1.5G. The sphere is far smaller than the wavelength, and a value for a range is a mean over photon energy.", "The lowest plasmon is taken as the first energy at which ε₁ rises through zero with an ε₂ under 2, or under 5 if that zero is sharp. The strongest peak of energy loss can lie far higher."], "caution": "The crystal's structure or ground state is in some doubt; see the notes after the results.", "structure": {"cell": {"a": 4.366, "b": 4.824, "c": 11.393}, "sites": [["Sr", "2a", 0, 0, 0], ["Sr", "2b", 0.5, 0, 0.2902], ["Pt", "2a", 0, 0, 0.6989], ["Al", "2b", 0.5, 0, 0.5995]], "relaxed_in": "r²SCAN", "starting_structure": "a calculated one from the Alexandria database"}, "values": {"unscreened_plasma_energy_of_free_electrons_eV": 3.66, "least_unscreened_plasma_energy_over_polarisations_eV": 2.14, "polarisation_of_plasmon_and_onset": "along a", "lowest_plasmon_eV": 6.67, "interband_onset_eV": null, "reflectance_percent": {"450 nm": 50, "550 nm": 50, "633 nm": 51, "650 nm": 52}, "permittivity_at_633_nm": {"ε1": -5.2, "ε2": 9.2}, "interband_ε2": {"0.5 eV": 59, "0.75 eV": 37, "1 eV": 19, "1.25 eV": 16, "1.5 eV": 17, "2 eV": 8.7, "3 eV": 5.5, "5 eV": 4.4}, "plasmonic_quality_−ε1/ε2_at_633_nm": 0.57, "colour_CIELAB": {"L*": 76, "a*": 1, "b*": 2, "C*": 2}, "sunlight_absorbed_by_an_opaque_piece_percent": 42, "daylight_through_a_10_nm_film_percent": 48, "width_of_hyperbolic_range_eV": 0.0, "absorption_of_a_small_sphere_in_water_um2_per_um3": {"400 to 700 nm": 31, "700 to 1350 nm": 8.6}, "mean_interband_ε2_from_800_to_2500_nm": 26}, "ground_state": {"method": "r²SCAN", "program": "dft", "energy_above_hull_meV_per_atom": 72, "magnetic_order": "none"}, "notes_on_the_results": {"notes": ["The free electrons' plasma energy is 3.66 eV (4.7 along a, 3.6 along b and 2.1 along c). The plasmon is given for light polarised along a, where the crystal conducts best. With the transitions between bands, the lowest plasmon lies at 6.67 eV, where that polarisation's ε₁ rises through zero and ε₂, with the free electrons' part, is 1.7. By axis, the lowest plasmons are: 6.67 eV along a, none under 8 eV (a zero at 1.91 eV is too damped) along b and 8.00 eV (a zero at 0.38 eV is too damped) along c.", "For light polarised along a, the ε₂ of the transitions between bands is already over 1 at 0.3 eV, the lowest energy that is looked at, so no onset is given. A clear window, in which it stays under 1 just above the plasmon, is looked for only where the plasmon lies under 5 eV.", "At 633 nm, by axis, ε is −13 + 10i along a, 0.72 + 4.5i along b and −3.9 + 13i along c. Depending on the polarisation, it reflects 73% along a, 26% along b and 53% along c, a contrast of 47 points.", "Between 0.5 and 5 eV, a small sphere of it in water absorbs with its most prominent peak at 4.08 eV, where its cross-section for each volume is 76 μm² per μm³ and ε is −2.1 + 2.7i for the polarisation that absorbs most. The sphere's plasmon needs ε₁ near −3.5 and a small ε₂.", "From 1.91 eV to 5.49 eV, ε₁ is negative for one polarisation and positive for another, and that is the widest of several such stretches. But to count as hyperbolic it has to be larger in size than ε₂ in both, and no such range is 0.05 eV wide. Within that stretch it comes nearest at 4.31 eV, where ε is −1.2 + 2.5i along a, 1.9 + 4.1i along b and −0.27 + 5.6i along c.", "The remaining notes are on the crystal's structure and ground state.", "Another structure of this formula, one from Alexandria in space group Cm, lies 50 meV per atom below the crystal."]}, "run_times": {"this_property": ["r²SCAN single point with independent-particle optics (4 atoms, 504 k-points, 252-point k-mesh for the optics, 69 bands, k·p interpolation between the k-points): 55 s on 4 vCPUs (Intel Xeon)."]}}